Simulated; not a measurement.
{"formula": "Pb2VCl6", "space_group": "R-3", "property": "electric field gradients and quadrupole couplings", "method": {"name": "r²SCAN+U+rVV10 (U = 1 eV on V)", "program": "dft", "known_error": "In our tests on 74 crystals, none a known magnet or with a U, 83 quadrupole couplings lay typically 10% from the measured ones, but small ones can be far off, and in four salts with nearly degenerate d orbitals Fe's Mössbauer splittings were mostly 1.6 to 3 times too large."}, "notes": ["The gradients are for atoms at rest. Vzz is the tensor's principal value of largest size. A coupling is the size of eQVzz/h, for the isotope's tabulated quadrupole moment Q (Stone, IAEA, INDC(NDS)-0833, 2021).", "Spin–orbit coupling is left out, which can move the gradients at and beside Pb. In our tests it moved some heavy elements' by next to nothing, and Bi's in Bi₂Se₃ by over half.", "We haven't compared a gradient at Pb with measurement, so the known error doesn't cover it.", "The gradients are those of the magnetic state, whose order, uneven filling of the orbitals or slight distortion can give a site a gradient or an asymmetry that the structure's symmetry forbids. Where it makes a site's atoms differ, the largest is given. An NQR line leaves out the hyperfine field of that order, which would split it.", "The remaining notes are on the crystal's structure and ground state.", "In our tests on five chlorides and bromides, the gap in r²SCAN with a U was up to 1.5 eV too narrow.", "With spin–orbit coupling a gap in r²SCAN+U+rVV10 is usually too narrow, so it needn't be nearer the real one than the gap without.", "r²SCAN+U+rVV10 can choose the wrong magnetic order, or give one to a crystal that really has none."], "structure": {"cell": {"a": 6.998, "c": 16.758}, "sites": [["Pb", "6c", 0, 0, 0.2142], ["V", "3a", 0, 0, 0], ["Cl", "18f", 0.068, 0.3122, 0.0871]], "relaxed_in": "r²SCAN+U+rVV10 (U = 1 eV on V)", "starting_structure": "a calculated one from the Alexandria database"}, "values": {"sites": {"Pb": {"Vzz_1e21_V_per_m2": 5.54, "asymmetry": 0.0}, "V": {"Vzz_1e21_V_per_m2": -0.087, "asymmetry": 0.0, "isotope": "51V", "quadrupole_coupling_size_MHz": 0.11, "highest_NQR_line_MHz": 0.023}, "Cl": {"Vzz_1e21_V_per_m2": -3.92, "asymmetry": 0.36, "Vzz_axis": "at 57° to its shortest bond (to V)", "isotope": "35Cl", "quadrupole_coupling_size_MHz": 7.75, "highest_NQR_line_MHz": 3.96}}}, "ground_state": {"method": "r²SCAN+U+rVV10", "program": "dft", "energy_above_hull_meV_per_atom": 57, "magnetic_order": "antiferromagnetic"}, "notes_on_the_results": {"notes": ["By Löwdin's projections, Cl's p orbital along the axis of Vzz holds 1.88 electrons, and the two across it 1.80 each on average. These counts move charge from anions to cations, so they compare only between sites with like neighbours, and to about 0.03 electron. In our tests an imbalance of under 0.2 electron followed the gradient poorly."]}, "run_times": {"this_property": ["r²SCAN+U+rVV10 single point with electric field gradients (18 atoms, 81 k-points, spin-polarised): 31 s on 16 vCPUs (Intel Xeon).", "r²SCAN+U+rVV10 single point (18 atoms, 81 k-points, spin-polarised): 25 s on 16 vCPUs (Intel Xeon).", "Together these used 15 vCPU-minutes."]}}